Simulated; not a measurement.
{"formula": "La6PtS5", "space_group": "C2/m", "property": "Bader charges", "method": {"name": "r²SCAN+rVV10, with Bader's analysis of the density", "program": "our DFT code", "known_error": "In our tests on over 100 crystals, our DFT code's and VASP's mean charges of an element differed by 0.01 e in the median, and by about 0.3 e at most, in perchlorates, where our DFT code's match a calculation with all the electrons."}, "notes": ["A Bader charge is not an oxidation state: in a salt it's usually smaller, and in an alloy it also counts how the atoms share the space.", "Our own script averages the atoms' charges, and gives any maximum of the density on a bond between two like atoms of a non-metal or metalloid to those atoms.", "Electrons between the atoms, as in an electride, count as an atom's unless the density has a maximum there.", "The values leave out spin–orbit coupling."], "values": {"mean_charges_e": {"La": 1.6, "Pt": -1.94, "S": -1.53}, "mean_basin_volumes_Å3": {"La": 22.4, "Pt": 34.4, "S": 28.1}}, "structure": {"cell": {"a": 7.247, "b": 12.512, "c": 7.229, "beta": 109.54}, "sites": [["La", "4i", 0.2512, 0, 0.7482], ["La", "8j", 0.2499, 0.3326, 0.7501], ["Pt", "2a", 0, 0, 0], ["S", "2d", 0, 0.5, 0.5], ["S", "4g", 0, 0.3338, 0], ["S", "4h", 0, 0.1683, 0.5]], "relaxed_in": "r²SCAN+rVV10", "starting_structure": "a calculated one from the Alexandria database"}, "ground_state": {"method": "r²SCAN+rVV10", "program": "our DFT code", "energy_above_hull_meV_per_atom": 21, "magnetic_order": "none"}, "run_times": {"this_property": ["Our DFT code, r²SCAN+rVV10 single point with Bader charges (12 atoms, 288 k-points): 22 s on 16 vCPUs (AMD EPYC)."]}}